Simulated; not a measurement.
{"formula": "Ca3YSe4", "space_group": "Cmmm", "property": "relaxed structure and formation energy", "method": {"name": "r²SCAN+rVV10", "program": "dft", "known_error": "On compounds with a large volume per atom in our tests, it missed measured formation enthalpies by 0.06 eV per atom and volumes by 1.7% on average. Its competing phases and elements may have used any of our builds. Put on one zero, their energies agreed within 0.13 meV per atom in nine of ten, but about one magnetic run in fifty ended in another state."}, "notes": ["A learned potential took the relaxation's first steps, and DFT finished it. No distortion of lower symmetry was looked for, except any that an order of spins or orbitals brings, so the crystal may be unstable against one.", "The hull is built from a list of measured and predicted phases of these elements, in the same method. Most of those were relaxed by a learned potential and then loosely by DFT, which in a few left the potential's cell as it was.", "In our tests the cohesive energies of 22 transition metals missed by 0.4 eV per atom on average, and a compound carries its elements' errors in proportion.", "The states at the Fermi level are averaged over about 0.1 eV.", "A label such as Ca1 counts that element's sites, in the structure's order.", "The formation energy is relative to fcc Ca, hcp Y (ferromagnetic in r²SCAN+rVV10, unlike the real metal; the moments lower that metal by about 40 meV per Y atom) and trigonal Se.", "Our list of phases has no other structure of this formula, so none was compared."], "values": {"formation_energy_eV_per_atom": -2.251, "energy_above_hull_meV_per_atom": 13, "cohesive_energy_eV_per_atom": 4.97, "band_gap_eV": 0.0, "states_at_fermi_level_per_eV_per_atom": 0.24, "unenhanced_sommerfeld_coefficient_mJ_per_K2_per_mol_of_atoms": 0.57, "density_g_per_cm3": 4.36, "volume_Å3_per_atom": 24.97, "magnetic_order": "none", "dimensions_of_bonding": 3, "is_polar": false, "nearest_neighbours_Å": {"Y–Se": 2.89, "Ca–Se": 2.92}, "neighbours": {"Ca1": "6 Se (4 at 2.94 and 2 at 2.95 Å) [CaSe₆ octahedron]", "Ca2": "6 Se at 2.92 Å [CaSe₆ octahedron]", "Y": "6 Se (2 at 2.89 and 4 at 2.90 Å) [YSe₆ octahedron]", "Se1": "2 Y at 2.90 Å and 4 Ca (2 at 2.92 and 2 at 2.94 Å)", "Se2": "1 Y at 2.89 Å and 5 Ca (4 at 2.92 and 1 at 2.95 Å)"}, "lowest_mixture_of_other_formulas": [{"formula": "CaSe", "space_group": "Fm-3m", "share_of_atoms": 0.625, "formation_energy_eV_per_atom": -2.337, "structure_is_from": "the Materials Project"}, {"formula": "CaY2Se3", "space_group": "P-3m1", "share_of_atoms": 0.375, "formation_energy_eV_per_atom": -2.143, "structure_is_from": "OQMD"}], "energy_above_that_mixture_meV_per_atom": 13}, "structure": {"cell": {"a": 8.283, "b": 11.691, "c": 4.126}, "sites": [["Ca", "2a", 0, 0, 0], ["Ca", "4f", 0.25, 0.25, 0.5], ["Y", "2b", 0.5, 0, 0], ["Se", "4h", 0.2536, 0, 0.5], ["Se", "4i", 0, 0.2527, 0]], "relaxed_in": "r²SCAN+rVV10", "before_relaxation": {"source": "a calculated one from the Alexandria database", "space_group": "Cmmm", "cell": {"a": 8.362, "b": 11.797, "c": 4.159}, "sites": [["Ca", "2a", 0, 0, 0], ["Ca", "4f", 0.25, 0.25, 0.5], ["Y", "2b", 0.5, 0, 0], ["Se", "4h", 0.2542, 0, 0.5], ["Se", "4i", 0, 0.2528, 0]]}}, "notes_on_the_results": {"notes": ["Through its 6 Se, Ca1 shares edges with 10 Ca and 2 Y, and corners with 6 Y. Through its 6 Se, Ca2 shares edges with 8 Ca and 4 Y, and corners with 6 Ca (Ca–Se–Ca 179°). Through its 6 Se, Y shares edges with 10 Ca and 2 Y, and corners with 6 Ca.", "The relaxed crystal is itself among the listed phases, one from Alexandria.", "No lower state came from starting with parallel or opposed spins."]}, "run_times": {"relaxation_and_ground_state": ["The learned potential PET-MAD, first guess at the structure, which DFT may not use (8 atoms): 15 s on 4 vCPUs (AMD EPYC).", "r²SCAN+rVV10 single point, 7 runs (8 atoms): from 11 s (144 k-points, light settings) to 24 s (432 k-points) on 4 vCPUs (AMD EPYC), summing to 1.9 min.", "r²SCAN+rVV10 single point, 4 runs (16 atoms, spin-polarised, light settings): from 8 s (72 k-points) to 22 s (160 k-points) on 16 vCPUs (AMD EPYC), summing to 52 s.", "r²SCAN+rVV10 relaxation, 2 runs (8 atoms): 11 s (225 k-points, 5 steps) and 13 s (432 k-points, 3 steps) on 16 vCPUs (AMD EPYC).", "r²SCAN+rVV10 single point with band energies (8 atoms, 240 k-points, bands at 185 k-points): 13 s on 16 vCPUs (AMD EPYC).", "Together these used 32 vCPU-minutes."]}}